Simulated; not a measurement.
{"formula": "ZrTiO4", "space_group": "P1", "property": "piezoelectric response", "method": {"name": "r²SCAN, from the Berry phases and stresses of strained cells, the Born charges and the vibrations at Γ, at 0 K", "program": "dft", "known_error": "In our tests of r²SCAN on three crystals like wurtzite, d₃₃ was 2 to 20% from the measured one, and a soft crystal's coefficients, or those whose electrons' and atoms' parts largely cancel, can be much further off."}, "notes": ["The coefficients are the independent ones of one domain, in Voigt's notation, with x along a and y in the plane of a and b. e is for a held strain, and d for a free crystal. Both change sign in the inverted crystal.", "The remaining notes are on the crystal's structure and ground state.", "In a wide-gap oxide of Ti, V, Nb, Ta, Mo or W, the gap in r²SCAN is typically 0 to 15% below the measured edge of absorption, by our tests."], "structure": {"cell": {"a": 4.911, "b": 5.388, "c": 10.003, "alpha": 94.71, "beta": 92.35, "gamma": 91.24}, "sites": [["Zr", "1a", 0, 0, 0], ["Zr", "1a", 0.0195, 0.0175, 0.5007], ["Zr", "1a", 0.4355, 0.5023, 0.0041], ["Zr", "1a", 0.9476, 0.5771, 0.7197], ["Ti", "1a", 0.4733, 0.4774, 0.4781], ["Ti", "1a", 0.4937, 0.1166, 0.7422], ["Ti", "1a", 0.521, 0.0763, 0.2339], ["Ti", "1a", 0.9761, 0.5894, 0.2366], ["O", "1a", 0.1769, 0.6933, 0.8917], ["O", "1a", 0.177, 0.332, 0.1395], ["O", "1a", 0.2146, 0.665, 0.3951], ["O", "1a", 0.2295, 0.8802, 0.6532], ["O", "1a", 0.237, 0.3634, 0.6153], ["O", "1a", 0.2344, 0.1975, 0.8783], ["O", "1a", 0.2722, 0.8297, 0.145], ["O", "1a", 0.3112, 0.1639, 0.3842], ["O", "1a", 0.6568, 0.1758, 0.0735], ["O", "1a", 0.6657, 0.4201, 0.8334], ["O", "1a", 0.7102, 0.411, 0.3192], ["O", "1a", 0.7238, 0.2316, 0.594], ["O", "1a", 0.7392, 0.7099, 0.556], ["O", "1a", 0.7397, 0.9183, 0.8191], ["O", "1a", 0.7855, 0.6845, 0.081], ["O", "1a", 0.7993, 0.9164, 0.3145]], "relaxed_in": "r²SCAN", "starting_structure": "a calculated one from the Alexandria database"}, "values": {"largest_longitudinal_e_C_per_m2": 1.0, "largest_longitudinal_d_pC_per_N": 5.1, "largest_shear_d_pC_per_N": 12.8, "size_of_hydrostatic_d_pC_per_N": 3.2, "largest_longitudinal_g_mV_m_per_N": 19.7, "largest_thickness_coupling_k2_percent": 1.1, "largest_shear_thickness_coupling_k2_percent": 3.4, "largest_clamped_film_e31f_C_per_m2": 1.12, "largest_harvesting_figure_GPa": 4.7, "e_C_per_m2": {"e11": -0.02, "e12": -0.2, "e13": -0.12, "e14": 0.27, "e15": 0.52, "e16": -0.7, "e21": -0.54, "e22": -0.46, "e23": -0.13, "e24": -0.23, "e25": -0.07, "e26": -0.04, "e31": -0.45, "e32": -0.51, "e33": -0.18, "e34": -0.05, "e35": -0.08, "e36": 0.35}, "d_pC_per_N": {"d11": 0.8, "d12": 0.1, "d13": -0.5, "d14": 1.8, "d15": 5.9, "d16": -9.9, "d21": -1.2, "d22": -1.3, "d23": 0.7, "d24": -3.9, "d25": -0.4, "d26": -0.3, "d31": -1.2, "d32": -1.8, "d33": 0.3, "d34": 0.4, "d35": -1.7, "d36": 5.5}}, "ground_state": {"method": "r²SCAN", "program": "dft", "energy_above_hull_meV_per_atom": 21, "magnetic_order": "none"}, "notes_on_the_results": {"notes": ["Elastic constants, with the atoms free and no field: C₁₁ = 335, C₁₂ = 139, C₁₃ = 156, C₂₂ = 292, C₂₃ = 104, C₃₃ = 359, C₄₄ = 56.8, C₅₅ = 95.1 and C₆₆ = 74.5 GPa, among others.", "The longitudinal e is largest in size along (x, y, z) = (0.76, 0.61, −0.20), at −1.00 C/m². Of that, +0.06 comes from the electrons with the atoms held, and −1.06 from the atoms' shifts.", "A plate's most nearly longitudinal thickness vibration has a coupling k² of up to 1.1%, with the plate's normal along (x, y, z) = (−0.43, 0.83, 0.36). Along it, the static permittivity with the cell held is 25.2, and the stiffness against stretching is 273 GPa. A shear thickness vibration's k² is up to 3.4%, with the normal along (x, y, z) = (−0.97, 0.11, 0.23). Its motion is along (x, y, z) = (−0.03, 0.96, −0.27), with an e of 0.90 C/m² in size and a stiffness at zero field of 73.1 GPa. The static permittivity along that normal is 34.9.", "In a film that its substrate holds in the plane, the transverse coefficient e₃₁,f, which is the charge on its faces for a stretch in the plane, is up to 1.12 C/m² in size, with the film's normal along (x, y, z) = (0.85, −0.49, 0.19). With that normal, e₃₁,f is −1.12 C/m² for a stretch along (x, y, z) = (0.50, 0.65, −0.58), against −0.14 for one across that. Of the −1.12, +0.03 comes from the electrons with the atoms held, and −1.15 from the atoms' shifts. The harvesting figure e₃₁,f²/ε is up to 4.7 GPa, with the normal along (x, y, z) = (0.82, −0.56, 0.13), where e₃₁,f is 1.11 C/m² in size and the film's relative permittivity is 30.2.", "In size, the largest longitudinal d is 5.1 pC/N, along (x, y, z) = (−0.76, 0.63, 0.14). The largest voltage coefficient g of a plate with electrodes on its faces, which is d over the free crystal's permittivity, both along its normal, is 19.7 mV m/N, along (x, y, z) = (−0.65, 0.74, 0.20). The largest shear coefficient of any cut is 12.8 pC/N in size, with the field along (x, y, z) = (−0.95, 0.09, 0.31), and the shear in a plane that contains the field. The hydrostatic coefficient, which is the polarisation that an equal pressure on all sides gives, is 3.2 pC/N in size.", "The remaining notes are on the crystal's structure and ground state.", "Another structure of this formula, one from Alexandria in space group P2/c, lies 17 meV per atom below the crystal."]}, "run_times": {"this_property": ["r²SCAN DFPT Γ-point phonons, permittivity and Born charges with their ground state (24 atoms, 40 k-points, further k-points of its own for the field's response): 90 s on 16 vCPUs (AMD EPYC).", "r²SCAN single point with Berry-phase polarisation, 13 runs (24 atoms, 75 k-points): 10 to 16 s each on 16 vCPUs (AMD EPYC), summing to 2.7 min.", "Together these used 68 vCPU-minutes."]}}